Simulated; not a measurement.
{"formula": "Ag2VI3O11", "space_group": "Pbca", "property": "relaxed structure and ground state", "method": {"name": "r²SCAN+D4", "program": "dft", "in_general": "The crystal is relaxed with density functional theory in a plane-wave PAW code, using r²SCAN+D4, with spin. That is r²SCAN, a meta-GGA functional, with the D4 correction for dispersion forces. DFT starts from a learned potential's guess (PET-MAD or PET-OMat) where that lies near the starting structure, and from the starting structure too where the guess goes far. A few collinear magnetic orders are tried wherever a moment survives, and the relaxation keeps the starting symmetry unless such an order lowers it. All this is at 0 K, for perfectly ordered crystals, without zero-point energy, spin–orbit coupling or a Hubbard U. D4 adds an attraction between pairs of atoms, whose strength goes by their elements, their numbers of neighbours and their estimated charges, and a term for triples. For many elements the pairs' strength can change abruptly with the number of neighbours, which put steps of up to 40 meV per atom in the energies of their measured crystals as we scaled the cells. Such steps turned up with Be, Na, Mg, K, Ca, Cr, Mn, Fe, Co, Ni, Rb, Sr, Tc, Ru, Pd, In, Sn, Cs, Ba, Eu, Re, Os, Tl and Pb, though seldom with some of them. Smaller ones, of up to about 7 meV per atom, also turned up with some of the other elements, most often Mo and W."}, "structure": {"cell": {"a": 7.067, "b": 34.787, "c": 7.757}, "sites": [["Ag", "8c", 0.0477, 0.0822, 0.2358], ["Ag", "8c", 0.0476, 0.2387, 0.7831], ["V", "8c", 0.0418, 0.5818, 0.7821], ["I", "8c", 0.1874, 0.6833, 0.0528], ["I", "8c", 0.1978, 0.649, 0.535], ["I", "8c", 0.2477, 0.0068, 0.0183], ["O", "8c", 0.0168, 0.1206, 0.8748], ["O", "8c", 0.0492, 0.6882, 0.4672], ["O", "8c", 0.0536, 0.5302, 0.8992], ["O", "8c", 0.0541, 0.0379, 0.9514], ["O", "8c", 0.0719, 0.1867, 0.4135], ["O", "8c", 0.0803, 0.6066, 0.9539], ["O", "8c", 0.1833, 0.6903, 0.8199], ["O", "8c", 0.2004, 0.6214, 0.3351], ["O", "8c", 0.2168, 0.5315, 0.2243], ["O", "8c", 0.2273, 0.7331, 0.1086], ["O", "8c", 0.2336, 0.0748, 0.6945]], "relaxed_in": "r²SCAN+D4", "starting_structure": "a measured one from the Crystallography Open Database", "before_relaxation": {"space_group": "Pbca", "cell": {"a": 7.172, "b": 35.245, "c": 7.776}, "sites": [["Ag", "8c", 0.0529, 0.0834, 0.2249], ["Ag", "8c", 0.0536, 0.2385, 0.7829], ["V", "8c", 0.0485, 0.5805, 0.7778], ["I", "8c", 0.1777, 0.6847, 0.0531], ["I", "8c", 0.1871, 0.6484, 0.5332], ["I", "8c", 0.2482, 0.0076, 0.0165], ["O", "8c", 0.0179, 0.1196, 0.8801], ["O", "8c", 0.0458, 0.6867, 0.4612], ["O", "8c", 0.0545, 0.5301, 0.9022], ["O", "8c", 0.0561, 0.0369, 0.9447], ["O", "8c", 0.0747, 0.1869, 0.4173], ["O", "8c", 0.0835, 0.6055, 0.947], ["O", "8c", 0.1813, 0.6896, 0.8229], ["O", "8c", 0.202, 0.6213, 0.3351], ["O", "8c", 0.2211, 0.5312, 0.2225], ["O", "8c", 0.2207, 0.7336, 0.1053], ["O", "8c", 0.2348, 0.0738, 0.6925]]}}, "values": {"volume_Å3_per_atom": 14.02, "density_g_per_cm3": 5.74, "formation_energy_eV_per_atom": -0.781, "band_gap_eV": 1.01, "least_direct_gap_eV": 1.03, "magnetic_order": "none"}, "measured": ["The calculation began from the structure of COD 7024504 (Sun et al., Dalton transactions (Cambridge, England : 2003), 2010, doi:10.1039/b917907k)."], "notes_on_the_results": {"notes": ["Relaxed Ag₂VI₃O₁₁: space group Pbca, 136 atoms in the primitive cell, 14.02 Å³ per atom, 5.74 g/cm³", "Neighbours: Ag1 has 6 O at 2.29 to 2.71 Å [1 more O at 3.11 Å]. Ag2 has 7 O at 2.31 to 2.99 Å [1 more O at 3.27 Å]. V has 6 O (5 at 1.61 to 2.02 and 1 at 2.47 Å) [VO₆ octahedron, uneven bonds, angles 74 to 104°]. I1 and I3 have 3 O at 1.81 to 1.87 Å [IO₃ trigonal pyramid]. I2 has 4 O (3 at 1.80 to 1.94 and 1 at 2.29 Å). O1 and O3 have 1 V at 1.86 to 2.02 Å and 1 I at 1.87 to 1.94 Å (V–O–I 116 to 130°). O2 has 1 I at 1.80 Å and 1 Ag at 2.70 Å (I–O–Ag 116°). O4 has 1 I at 1.82 Å, 1 V at 2.47 Å and 1 Ag at 2.69 Å. O5 has 2 I at 1.85 and 2.29 Å (127° apart) and 1 Ag at 2.79 Å. O6 has 1 V at 1.61 Å and 1 Ag at 2.71 Å (V–O–Ag 121°). O7, O8 and O9 have 1 I at 1.82 to 1.83 Å and 2 Ag at 2.29 to 2.59 Å. O10 has 1 I at 1.81 Å and 3 Ag (1 at 2.31, 1 at 2.33 and 1 at 2.99 Å). O11 has 2 V at 1.74 and 1.97 Å (148° apart). The shortest Ag–Ag distance is 3.54 Å, V–V 3.57 Å and Ag–V 3.79 Å.", "The strongest bonds, judged by their lengths, form layers, and the shortest contact between those is I–O at 2.60 Å.", "DFT ends in this structure both from the starting structure and from a learned potential's guess.", "Formation energy: −0.781 eV per atom, from fcc Ag (space group Fm-3m), bcc V (space group Im-3m), solid I₂ (space group Cmce) and O₂ molecules.", "Magnetism: no moments. No lower state came from starting with parallel or opposed spins.", "Band gap (r²SCAN+D4): 1.01 eV, indirect, from Γ to a point near k = (0.25, 0, 0). At their nearest, the two edges' k-points lie 0.22 Å⁻¹ apart. The least direct gap is 1.03 eV, at a point near k = (0.13, 0, 0). Here k is in the reciprocal axes of the conventional cell."]}, "run_times": {"this_calculation": ["The learned potential PET-OMat, first guess at the structure, which DFT may not use (136 atoms): 37 s on 4 vCPUs (AMD EPYC).", "r²SCAN+D4 single point, 4 runs (136 atoms): from 24 s (9 k-points, light settings) to 6.9 min (12 k-points, spin-polarised) on 16 vCPUs, summing to 14 min.", "r²SCAN+D4 relaxation, 4 runs (136 atoms): from 2.0 min (9 k-points, 6 steps) to 14 min (18 k-points, 14 steps) on 16 vCPUs, summing to 28 min.", "r²SCAN+D4 single point with band energies, 2 runs (136 atoms, 12 k-points): 2.7 min (bands at 17 k-points) and 7.7 min (bands at 31 k-points) on 16 vCPUs (Intel Xeon).", "Together these used 14 vCPU-hours."]}}